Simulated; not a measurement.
{"formula": "Y4NpN5", "space_group": "I4/m", "property": "band gap", "method": {"name": "HSE06, without phonons or spin–orbit coupling", "program": "dft", "known_error": "In our tests HSE06 left no gap in two magnets that are measured to have one of about 1 eV or more."}, "notes": ["The calculation keeps the crystal's symmetry, so it could miss a gap that needs orbitals or charges to order, or atoms to pair.", "The remaining notes are on the crystal's structure and ground state.", "A partly filled 5f shell has several states in r²SCAN, and a calculation can end in one that is up to 0.1 eV per atom above the lowest, with another gap and another ranking of the magnetic orders. In our tests, r²SCAN's volumes for metals with moments on uranium, plutonium or americium ran from 6% too small to 15% too large.", "The ground state's moments on neptunium are the spins alone, without the orbital moments that spin–orbit coupling brings. The real moments on neptunium, and their order, may be quite different, and in many such metals they vanish.", "DFT can miss strong correlation in the 5f bands of neptunium, so the real states at the Fermi level may be quite different.", "r²SCAN can give a metal moments that are too large, or that the real one lacks, and can choose the wrong order."], "values": {"band_gap_eV": 0.0}, "structure": {"cell": {"a": 7.743, "c": 4.903}, "sites": [["Y", "8h", 0.1987, 0.4007, 0], ["Np", "2a", 0, 0, 0], ["N", "2b", 0, 0, 0.5], ["N", "8h", 0.0966, 0.7057, 0]], "relaxed_in": "r²SCAN", "starting_structure": "a calculated one from the Alexandria database"}, "ground_state": {"method": "r²SCAN", "program": "dft", "energy_above_hull_meV_per_atom": 0, "band_gap_eV": 0.0, "band_gap_with_spin_orbit_eV": 0.0, "magnetic_order": "antiferromagnetic"}, "run_times": {"this_property": ["HSE06 single point with band energies (20 atoms, 81 k-points, bands at 12 k-points, spin-polarised): 51 min on 16 vCPUs (Intel Xeon).", "HSE06 single point with band energies, 2 runs (20 atoms, 81 k-points, bands at 12 k-points, spin-polarised): 13 to 14 min each on 32 vCPUs.", "PBEsol+U single point, 4 runs (20 atoms, 9 k-points, spin-polarised): 4 s to 3.5 min each on 4 vCPUs, summing to 4.5 min.", "PBEsol+U search for the lowest filling of the orbitals (20 atoms, 9 k-points, spin-polarised, light settings): 2.8 min on 4 vCPUs (Intel Xeon).", "HSE06 single point with band energies, with its SCF unconverged, 2 runs (20 atoms, 81 k-points, bands at 12 k-points, spin-polarised): 70 s to 2.0 min each on 32 vCPUs (AMD EPYC).", "Together these used 30 vCPU-hours."]}}